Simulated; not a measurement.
{"formula": "Bi4Si3O12", "space_group": "I-43d", "property": "relaxed structure and ground state", "method": {"name": "rVV10", "program": "VASP 6.6.1", "in_general": "The crystal is relaxed with density functional theory in VASP, a plane-wave PAW code, using rVV10, a nonlocal van der Waals functional, with spin. DFT starts from a learned potential's guess (PET-MAD or PET-OMat) where that lies near the starting structure, and from the starting structure too where the guess goes far. A few collinear magnetic orders are tried wherever a moment survives, and the relaxation keeps the starting symmetry unless such an order lowers it. All this is at 0 K, for perfectly ordered crystals, without zero-point energy, spin–orbit coupling or a Hubbard U. VASP gives the energies, forces and stresses, and our own optimiser moves the atoms and the cell, with the stress corrected for the finite cutoff.", "caveats": ["Spin–orbit coupling, which is left out, may narrow this gap. In our tests on 266 insulators with bismuth, pooled over methods from PBE and r²SCAN to hybrids and G₀W₀, it took 0.45 eV off the gap in the median, and up to 1.7."]}, "values": {"volume_Å3_per_atom": 14.78, "density_g_per_cm3": 6.57, "formation_energy_eV_per_atom": -2.144, "band_gap_eV": 3.76, "least_direct_gap_eV": 3.82, "magnetic_order": "none"}, "structure": {"cell": {"a": 10.396}, "sites": [["Bi", "16c", 0.0811, 0.0811, 0.0811], ["Si", "12a", 0.375, 0, 0.25], ["O", "48e", 0.0391, 0.1195, 0.6906]], "relaxed_in": "rVV10", "starting_structure": "a measured one from the Crystallography Open Database", "before_relaxation": {"space_group": "I-43d", "cell": {"a": 10.287}, "sites": [["Bi", "16c", 0.0849, 0.0849, 0.0849], ["Si", "12a", 0.375, 0, 0.25], ["O", "48e", 0.0389, 0.119, 0.691]]}}, "measured": ["Measured at an unlisted temperature: a = 10.287 Å (Zeitschrift für Kristallographie 212, 48, 1997; COD 9011510). The relaxed volume is 3.2% larger. In the measured cell, the relaxed fractional coordinates put every atom within 0.07 Å of its measured place."], "notes_on_the_results": {"notes": ["Relaxed Bi₄Si₃O₁₂: space group I-43d, 38 atoms in the primitive cell, 14.78 Å³ per atom, 6.57 g/cm³", "Neighbours: Bi has 6 O (3 at 2.23 and 3 at 2.59 Å). Si has 4 O at 1.65 Å [SiO₄ tetrahedron, angles 107 to 114°]. O has 1 Si at 1.65 Å and 2 Bi at 2.23 and 2.59 Å. The shortest Bi–Si distance is 3.57 Å and Bi–Bi 3.90 Å.", "Formation energy: −2.144 eV per atom, from rhombohedral Bi (space group R-3m), Si (space group Fd-3m) and O₂ molecules.", "Magnetism: no moments survive from a start with parallel spins.", "Band gap (rVV10): 3.76 eV, indirect, from H to a point near k = (0.5, 0, 0). The least direct gap is 3.82 eV, at a point near k = (0.8, 0, 0). Spin–orbit coupling, which is left out, may narrow this gap. In our tests on 266 insulators with bismuth, pooled over methods from PBE and r²SCAN to hybrids and G₀W₀, it took 0.45 eV off the gap in the median, and up to 1.7. Here k is in the reciprocal axes of the conventional cell."]}, "run_times": {"this_calculation": ["The learned potential PET-MAD, first guess at the structure, which DFT may not use (38 atoms): 10 s on 4 vCPUs (AMD EPYC).", "VASP, rVV10 single point, 2 runs (38 atoms): 1.7 min (2×2×2 k-mesh, spin-polarised, light settings) and 3.8 min (32 k-points) on 32 vCPUs.", "The learned potential PET-OMat, finite-difference Hessian to precondition DFT's relaxation (38 atoms): 6 s on 4 vCPUs (AMD EPYC).", "VASP, rVV10 relaxation (38 atoms, 2×2×2 k-mesh, 3 steps): 4.7 min on 32 vCPUs (AMD EPYC).", "VASP, rVV10 single point with band energies (38 atoms, 3×3×3 k-mesh, bands at 52 k-points): 9.9 min on 32 vCPUs (AMD EPYC).", "Together these used 11 vCPU-hours."]}}